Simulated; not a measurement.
{"formula": "Na2InSbCl6", "space_group": "R3", "property": "electric field gradients and quadrupole couplings", "method": {"name": "r²SCAN+rVV10", "program": "dft", "known_error": "In our tests on 74 crystals, 83 quadrupole couplings of various elements lay typically 10% from the measured ones, and within 25% four times in five, though small ones can be far off."}, "notes": ["The gradients are for atoms at rest. Vzz is the tensor's principal value of largest size. A coupling is the size of eQVzz/h, for the isotope's tabulated quadrupole moment Q (Stone, IAEA, INDC(NDS)-0833, 2021). A site's number counts its element's sites in the structure's order.", "Spin–orbit coupling is left out, which can move the gradients at and beside In and Sb. In our tests it moved some heavy elements' by next to nothing, and Bi's in Bi₂Se₃ by over half.", "The remaining notes are on the crystal's structure and ground state.", "The gap of a halide in r²SCAN+rVV10 is typically 25 to 35% too narrow, by our tests.", "With spin–orbit coupling a gap in r²SCAN+rVV10 is usually too narrow, so it needn't be nearer the real one than the gap without."], "structure": {"cell": {"a": 7.15, "c": 18.832}, "sites": [["Na", "3a", 0, 0, 0], ["Na", "3a", 0, 0, 0.479], ["In", "3a", 0, 0, 0.1973], ["Sb", "3a", 0, 0, 0.678], ["Cl", "9b", 0.0157, 0.3459, 0.7506], ["Cl", "9b", 0.03, 0.6073, 0.257]], "relaxed_in": "r²SCAN+rVV10", "starting_structure": "a calculated one from the Alexandria database"}, "values": {"sites": {"Na1": {"Vzz_1e21_V_per_m2": 0.24, "asymmetry": 0.0, "isotope": "23Na", "quadrupole_coupling_size_MHz": 0.598, "highest_NQR_line_MHz": 0.299}, "Na2": {"Vzz_1e21_V_per_m2": 0.23, "asymmetry": 0.0, "isotope": "23Na", "quadrupole_coupling_size_MHz": 0.579, "highest_NQR_line_MHz": 0.29}, "In": {"Vzz_1e21_V_per_m2": 0.23, "asymmetry": 0.0, "isotope": "115In", "quadrupole_coupling_size_MHz": 4.25, "highest_NQR_line_MHz": 0.709}, "Sb": {"Vzz_1e21_V_per_m2": -3.89, "asymmetry": 0.0, "isotope": "121Sb", "quadrupole_coupling_size_MHz": 51.1, "highest_NQR_line_MHz": 15.3}, "Cl1": {"Vzz_1e21_V_per_m2": 8.49, "asymmetry": 0.34, "Vzz_axis": "towards a neighbouring Sb", "isotope": "35Cl", "quadrupole_coupling_size_MHz": 16.8, "highest_NQR_line_MHz": 8.54}, "Cl2": {"Vzz_1e21_V_per_m2": 12.4, "asymmetry": 0.11, "Vzz_axis": "towards a neighbouring Sb", "isotope": "35Cl", "quadrupole_coupling_size_MHz": 24.4, "highest_NQR_line_MHz": 12.2}}}, "ground_state": {"method": "r²SCAN+rVV10", "program": "dft", "energy_above_hull_meV_per_atom": 134, "magnetic_order": "none"}, "notes_on_the_results": {"notes": ["By Löwdin's projections, Cl1's p orbital along the axis of Vzz holds 1.74 electrons, and the two across it 1.92 each on average; Cl2's p orbital along the axis of Vzz holds 1.66 electrons, and the two across it 1.91 each on average. These counts move charge from anions to cations, so they compare only between sites with like neighbours, and to about 0.03 electron. In our tests such counts followed large changes of a gradient, but not always those of about 10%."]}, "run_times": {"this_property": ["r²SCAN+rVV10 single point with electric field gradients (10 atoms, 162 k-points): 20 s on 4 vCPUs (AMD EPYC).", "r²SCAN+rVV10 single point (10 atoms, 162 k-points): 24 s on 4 vCPUs (AMD EPYC).", "Together these used 2.9 vCPU-minutes."]}}